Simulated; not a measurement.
{"fragment": "SiH4", "formula": "SiH4", "covered_by": "acac*, 2 in the cell, or 1.3 a nm²", "abbreviations": {"acac": "acetylacetonate, C5H7O2"}, "face": "Rh(111)", "about": "Part of a network of reactions for the thermal atomic layer deposition of Rh on itself. The slab was cut from the crystal at rev-vdW-DF2's lattice (a = 3.811 Å), and is 6.6 Å thick, with its lowest 50% of atoms held. In rev-vdW-DF2's tests of this slab with Cl, CO and an adatom, a finer k-mesh than the energies' moved an energy of adsorption by up to 0.01 eV (0.6%), a wider cell (where the site was the same) by 0.04 eV (2.1%), and more held layers by 0.06 eV (3.0%), where the percentages are of those energies' mean size. The clean slab has no moment in rev-vdW-DF2, but r²SCAN+rVV10 has a magnetic state that is 3 meV an atom lower, which isn't used.", "method": "Plane-wave PAW DFT in our DFT code. rev-vdW-DF2 made the structures and vibrations, from starts that learned potentials proposed, and r²SCAN+rVV10, optB88-vdW and RPBE are single points on those structures. optB88-vdW is close kin to rev-vdW-DF2, so their agreement shows little. RPBE has no dispersion, so it binds large fragments too weakly, to the slab and to each other. A star marks what is adsorbed. Energies are electronic, with no zero-point energy unless they say so. PET-MAD ran with D3 dispersion. The slab is Rh100, with its lowest 50 atoms held, in a cell of 1.57 nm² by 27.5 Å, with a dipole correction. Its k-mesh is 2×2 shifted for structures and 3×3 for energies, which are extrapolated from a Gaussian smearing of 0.2 eV. Each energy had a search for lower electronic states. rev-vdW-DF2's also tested for a magnet, and the other methods have spin only where it found one. In a bond or a structure the slab's atoms are marked (s) and the layer's (l), and z is from the slab's highest atom under the layer alone. Atoms count as bonded within 1.22 times the sum of their covalent radii plus 0.1 Å, and hollows of different stacking aren't told apart. Wavenumbers are with the slab held still, so by the reduced mass the stretch of a bond to one of its atoms is too low, by up to about half where that atom is much the lighter. The layer is held still too, so the stretch of a heavy atom's bond to one of its light atoms can be several times too low. The layer's copies are spectators, and whatever the equation names is added to them. Every structure has that same count, which stay whole on the slab but are arranged anew, and its energy is taken against the layer alone, as its own search arranged it, which needn't be the lowest way. What is added can squeeze the spectators into the rest of a small cell, which can cost more than on a wide face at this coverage. Only a metal atom that is added, bare or in a complex, may bond to spectators, and not if one of its ligands is their like. Any other bond to one counts as another species, and so as another step. Whether such a layer would form, or last at a process's temperature, isn't tested here.", "the_layer_alone_in_rev-vdW-DF2": {"copies_by_their_bonds": {"C to 1 Rh (×3); O to 1 Rh; O to 2 Rh": 2}}, "known_errors": ["Against 9 binding energies of H, O and small molecules on Ru, Rh and Ir, derived from measurements, the mean absolute error was 0.33 eV (29% of the mean size) in rev-vdW-DF2, 0.49 (43%) in r²SCAN+rVV10, 0.33 (29%) in optB88-vdW and 0.29 (25%) in RPBE. In rev-vdW-DF2, all of them were too strong. RPBE's error is mostly that of NH₃ and two alkanes, which it binds too weakly or not at all. In rev-vdW-DF2, 7 differences between them of over 0.2 eV (0.61 on average) were 25% off, and 100% had the right sign. So rev-vdW-DF2 missed our pass mark (0.2 eV and 25%, with differences under 50% off and 85% right in sign). Trends between faces are barely tested. No measured case had a halogen, a precursor or a large ligand, or was on Mo or a compound.", "That check is of clean faces. Among spectators only two values were checked, water's binding among O on Ru and CO's barrier to burning among O on Rh (with 0.44 of a layer, against the measured 0.5), and the mean absolute error was 0.18 eV (20% of the mean size) in rev-vdW-DF2, 0.33 (37%) in r²SCAN+rVV10, 0.18 (21%) in optB88-vdW and 0.27 (30%) in RPBE. These are too few for a pass.", "A lower arrangement may exist. A fragment that is no step's reactant has seldom had such a start.", "Of 161 random states and tops on covered faces, a search twice as long from another seed found one lower by over 0.1 eV for 29 (18%), by 1.12 eV at most, and only a higher one for 25. It found one for 1 of the 2 that had none.", "In 14 random cases with no spin in the narrower cells, VASP's r²SCAN+rVV10 gave the saddles' heights over their two ends within 0.008 eV of this program's on average (1.0% of their mean size), and 0.04 eV at worst."], "search": "The learned potential PET-MAD relaxed 56 starts, and then 32 changes to the lowest. The starts brought the free molecule down onto the layer or into a hole in it, so a lower form may lie behind a barrier. Some were set aside, as it broke up (50 starts). Another learned potential relaxed the lowest again. DFT relaxed 3 of the proposed structures.", "reaction": "SiH4(g) → SiH4*", "its_energy_eV": {"covered": {"rev-vdW-DF2": -0.17, "r²SCAN+rVV10": -0.19, "optB88-vdW": -0.25, "RPBE": 0.15, "range": "0.40 eV, 211% of their mean size (0.08 eV without RPBE)", "signs": "differ, but only by RPBE's"}}, "in_rev-vdW-DF2": {"bonded": "it lies clear of the slab", "bonds_to_the_slab_Å": "none, and the nearest contact is 3.87 Å", "own_bonds_Å": {"Si1–H2": 1.5, "Si1–H3": 1.49, "Si1–H4": 1.49, "Si1–H5": 1.49}, "bader_charge_e": 0.01, "bader_charges_e": {"Si1": 2.62, "H2": -0.67, "H3": -0.64, "H4": -0.66, "H5": -0.65}, "work_function_eV": {"the_layer_alone": 4.63, "with_it": 4.7}, "wavenumbers_cm-1": "40 60 71 153 186 211 874 885 892 945 952 2151 2161 2169 2195", "to_the_nearest_spectators_Å": ["Si1–H(l) 3.03", "Si1–O(l) 3.13"], "structure_Å": "Si1 0.00 0.00 4.46; H2 0.35 -0.84 5.65; H3 1.17 0.06 3.55; H4 -0.36 1.36 4.94; H5 -1.17 -0.62 3.77; H(l) -0.13 -2.19 2.36; O(l) -0.72 1.63 1.89"}, "notes": ["On the clean face it relaxed to SiH* + 3 H*.", "Some of the clean face's values are from a cell of another width."], "doubts": ["Some of these results are doubtful; see the notes after them."], "notes_on_the_results": {"doubts": ["On PET-MAD 50 of 56 starts of SiH4* broke up, so it may split where it reaches the slab, as most of those starts put it in a ready hole in the layer. Its state is only the lowest that stayed whole."]}, "run_times": ["a search for a fragment's layers with the learned potential PET-MAD (226 atoms): 5,466 s on 16 vCPUs (AMD EPYC).", "anneals by molecular dynamics, and relaxations with a learned potential, and not DFT (128 atoms): 128 s on one shared H100.", "relaxations with a learned potential, and not DFT, 2 runs (128 to 133 atoms): 2 s each on one shared H100.", "rev-vdW-DF2 relaxation of a slab in our DFT code, 7 runs (128 to 133 atoms): 183 to 1,682 s each on 16 vCPUs (AMD EPYC, Intel Xeon).", "rev-vdW-DF2 single point on a slab in our DFT code, with a search for lower electronic states, 3 runs (128 to 133 atoms): 67 to 1,457 s each on 16 vCPUs (AMD EPYC, Intel Xeon).", "a search for a fragment's poses with the learned potential PET-MAD (105 atoms): 216 s on 16 vCPUs (AMD EPYC).", "a search for a fragment's poses among spectators with the learned potential PET-MAD (133 atoms): 888 s on 16 vCPUs (Intel Xeon).", "r²SCAN+rVV10 single point on a slab in our DFT code, with a search for lower electronic states, 2 runs (128 to 133 atoms): 429 to 826 s each on 16 vCPUs (AMD EPYC, Intel Xeon).", "optB88-vdW single point on a slab in our DFT code, with a search for lower electronic states, 2 runs (128 to 133 atoms): 121 to 293 s each on 16 vCPUs (AMD EPYC, Intel Xeon).", "RPBE single point on a slab in our DFT code, with a search for lower electronic states, 2 runs (128 to 133 atoms): 98 to 111 s each on 16 vCPUs (AMD EPYC).", "rev-vdW-DF2 force constants of an adsorbate by finite differences in our DFT code (133 atoms): 4,130 s on 16 vCPUs (Intel Xeon)."]}